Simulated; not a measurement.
{"formula": "CoP4O11", "space_group": "P-1", "property": "Bader charges", "method": {"name": "r²SCAN+U (U = 2.3 eV on Co), with Bader's analysis of the density", "program": "our DFT code", "known_error": "In our tests on over 100 crystals, our DFT code's and VASP's mean charges of an element differed by 0.01 e in the median, and by about 0.3 e at most, in perchlorates, where our DFT code's match a calculation with all the electrons."}, "notes": ["Sites are numbered by element in the order of the structure's list, and are given only where an element's atoms differ by 0.05 e or more.", "A Bader charge is not an oxidation state: in a salt it's usually smaller, and in an alloy it also counts how the atoms share the space.", "Our own script averages the atoms' charges, and gives any maximum of the density on a bond between two like atoms of a non-metal or metalloid to those atoms.", "The remaining notes are on the crystal's structure and ground state.", "In our tests on oxides, the gap in r²SCAN with a U missed measured ones by 0.5 eV on average, and was about as often too wide as too narrow.", "r²SCAN+U can choose the wrong magnetic order, or give one to a crystal that really has none."], "caution": "The crystal's structure or ground state is in some doubt; see the notes after the results.", "values": {"mean_charges_e": {"Co": 1.55, "P": 3.88, "O": -1.55}, "charges_of_unlike_sites_e": {"O1": -1.51, "O2": -1.51, "O3": -1.59, "O4": -1.59, "O5": -1.52, "O6": -1.61, "O7": -1.61, "O8": -1.51, "O9": -1.51, "O10": -1.52, "O11": -1.5, "O12": -1.61, "O13": -1.61, "O14": -1.51, "O15": -1.53, "O16": -1.59, "O17": -1.52, "O18": -1.52, "O19": -1.6, "O20": -1.61, "O21": -1.6, "O22": -1.51}, "mean_basin_volumes_Å3": {"Co": 9.3, "P": 2.9, "O": 16.1}}, "structure": {"cell": {"a": 9.145, "b": 9.193, "c": 10.672, "alpha": 109.17, "beta": 108.31, "gamma": 90.44}, "sites": [["Co", "2i", 0.2267, 0.2722, 0.0015], ["Co", "2i", 0.2566, 0.7803, 0.5195], ["P", "2i", 0.0887, 0.4491, 0.2546], ["P", "2i", 0.0953, 0.9038, 0.2589], ["P", "2i", 0.0947, 0.2294, 0.4131], ["P", "2i", 0.2399, 0.5749, 0.8885], ["P", "2i", 0.2608, 0.9162, 0.0555], ["P", "2i", 0.4147, 0.1072, 0.7857], ["P", "2i", 0.4338, 0.2467, 0.5731], ["P", "2i", 0.4437, 0.587, 0.7279], ["O", "2i", 0.0307, 0.7572, 0.5289], ["O", "2i", 0.0564, 0.1931, 0.8061], ["O", "2i", 0.0762, 0.0858, 0.2774], ["O", "2i", 0.0899, 0.5242, 0.7541], ["O", "2i", 0.0793, 0.3347, 0.1162], ["O", "2i", 0.1351, 0.369, 0.3738], ["O", "2i", 0.1808, 0.8607, 0.1427], ["O", "2i", 0.1878, 0.5993, 0.3213], ["O", "2i", 0.1921, 0.0337, -0.001], ["O", "2i", 0.208, 0.9103, 0.395], ["O", "2i", 0.2426, 0.5128, 0.9989], ["O", "2i", 0.2509, 0.2278, 0.5315], ["O", "2i", 0.2613, 0.7591, 0.9351], ["O", "2i", 0.2926, 0.978, 0.6911], ["O", "2i", 0.3161, 0.6389, 0.6342], ["O", "2i", 0.3729, 0.5261, 0.8265], ["O", "2i", 0.3894, 0.2349, 0.9013], ["O", "2i", 0.4068, 0.3152, 0.1865], ["O", "2i", 0.4346, 0.9693, 0.1489], ["O", "2i", 0.4842, 0.4249, 0.6367], ["O", "2i", 0.4868, 0.1861, 0.6983], ["O", "2i", 0.5032, 0.8246, 0.54]], "relaxed_in": "r²SCAN+U (U = 2.3 eV on Co)", "starting_structure": "a calculated one from the Alexandria database"}, "ground_state": {"method": "r²SCAN+U", "program": "our DFT code", "energy_above_hull_meV_per_atom": 0, "magnetic_order": "ferromagnetic", "kind_of_order_is_decided_in_this_method": false}, "notes_on_the_results": {"notes": ["The remaining notes are on the crystal's structure and ground state.", "The magnetic order is undecided, since the lowest states are too close to rank with confidence."]}, "run_times": {"this_property": ["Our DFT code, r²SCAN+U single point with Bader charges (64 atoms, 48 k-points, spin-polarised): 5.3 min on 16 vCPUs (Intel Xeon)."]}}